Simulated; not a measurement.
{"formula": "Sc4Si3", "space_group": "I-43d", "property": "band gap", "method": {"name": "HSE06, without phonons or spin–orbit coupling", "program": "dft", "known_error": "In our tests HSE06 closed several narrow gaps, of up to 0.3 eV, and an optical one of 0.75 eV. A zero can also be false where the real crystal has a lower symmetry."}, "structure": {"cell": {"a": 8.189}, "sites": [["Sc", "16c", 0.0691, 0.0691, 0.0691], ["Si", "12a", 0.375, 0, 0.25]], "relaxed_in": "r²SCAN", "starting_structure": "a calculated one from the Open Quantum Materials Database"}, "values": {"band_gap_eV": 0.0}, "ground_state": {"method": "r²SCAN", "program": "dft", "energy_above_hull_meV_per_atom": 63, "band_gap_eV": 0.0, "magnetic_order": "none"}, "notes_on_the_results": {"notes": ["The valence and conduction bands overlap, by at least 0.26 eV."]}, "run_times": {"this_property": ["HSE06 single point with band energies (14 atoms, 4×4×4 k-mesh, bands at 4 k-points): 2.4 min on 16 vCPUs (AMD EPYC)."]}}